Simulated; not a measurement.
{"formula": "LiPm2OsO6", "space_group": "P2_1/c", "property": "refractive index and optical absorption", "method": {"name": "r²SCAN by independent particles, moved to HSE06's gap, without excitons, local fields, phonons or spin–orbit coupling", "program": "our DFT code", "known_error": "We have no test on magnets or with 4f electrons held in the core, and in our tests on 54 other crystals with direct gaps over 1.2 eV, it missed the refractive index measured below the gap by 3% on average."}, "notes": ["Spin–orbit coupling, which is left out, may change the gap and this spectrum.", "Spin–orbit coupling, which is left out, may lower the onsets.", "The onsets share the error of HSE06's gap. In our one test on a magnet of a 4d or 5d metal HSE06's gap was about 2 eV wider than the measured one, and in 44 magnetic insulators of 3d metals it missed by 0.7 eV on average.", "The remaining notes are on the crystal's structure and ground state.", "Pm is calculated as trivalent, with its 4f electrons held in the core, so their moment and levels are left out. Its PAW file is pslibrary's, regenerated with an added f projector that was set by agreement with VASP.", "A non-collinear magnetic order, of which none was calculated, may be lower.", "With spin–orbit coupling a gap in r²SCAN is usually too narrow, so it needn't be nearer the real one than the gap without.", "The ground state's values with spin–orbit coupling are our DFT code's without it, plus the changes that VASP finds in r²SCAN, since our DFT code can't add it with our PAW files that hold 4f electrons in the core.", "The magnetic orders were compared without spin–orbit coupling, which is strong on Os, and can change which is lowest.", "r²SCAN can choose the wrong magnetic order, or give one to a crystal that really has none."], "caution": "Some of these results are doubtful; see the notes after them.", "structure": {"cell": {"a": 5.399, "b": 5.765, "c": 9.353, "beta": 124.63}, "sites": [["Li", "2a", 0, 0, 0], ["Pm", "4e", 0.2314, 0.0712, 0.7488], ["Os", "2d", 0.5, 0, 0.5], ["O", "4e", 0.1548, 0.1854, 0.4517], ["O", "4e", 0.2665, 0.7112, 0.4465], ["O", "4e", 0.3548, 0.0315, 0.2554]], "relaxed_in": "r²SCAN", "starting_structure": "a calculated one from the Alexandria database"}, "values": {"refractive_index_at_long_wavelengths": 2.21, "electronic_permittivity": 4.87, "refractive_index_at_589_nm": 2.32, "refractive_index_at_589_nm_by_polarisation": {"at 5° from c": 2.25, "at 36° from a": 2.3, "at 16° from b": 2.4}, "birefringence_at_long_wavelengths": 0.09, "birefringence_at_589_nm": 0.143, "abbe_number": null, "onset_of_direct_absorption_at_1_per_μm_eV": 2.7, "onset_above_band_gap_eV": 0.28, "onset_of_direct_absorption_at_10_per_μm_eV": 2.88, "direct_absorption_at_589_nm_per_μm": 0, "efficiency_of_an_ideal_solar_cell_0.5_μm_thick_by_direct_absorption_percent": 8.0}, "ground_state": {"method": "r²SCAN", "program": "our DFT code", "energy_above_hull_meV_per_atom": 0, "magnetic_order_without_4f_moments": "antiferromagnetic"}, "notes_on_the_results": {"notes": ["Every transition is moved up by 1.21 eV, which makes the least direct gap 2.42 eV, as in HSE06. That is also its band gap.", "The transition across r²SCAN's least direct gap is forbidden or nearly so: its Kane energy 2|p|²/m is under 0.01 eV. No transition at that point up to 3.0 eV higher has a mean Kane energy of 1 eV.", "Some polarisation reaches 1 per μm at 2.63 eV, and at 2.74 eV all of them do, a spread of 0.11 eV. The first polarisation lies at 40° from a and the last at 34° from c, 81° apart.", "Up to 9 eV, the mean ε₂, smoothed by 0.1 eV, has peaks of 2.8 at 3.0 eV and 5.2 at 4.9 eV.", "The mean index rises by 0.1542 from 656 to 486 nm, for an Abbe number of 8.6, which doesn't count, since the crystal absorbs at or near those wavelengths.", "Sunlight (AM1.5G) offers 7.2 mA/cm² above the band gap of 2.42 eV, of which a film 500 nm thick on a mirror, with no reflection at its front, absorbs 4.1. With only the radiative loss of a perfect absorber with that gap, a film's efficiency would be 8.0%. That is as uncertain as the absorption near the edge.", "The shift exceeds the gap that it corrects, so the strength of the absorption near the edge is uncertain. Where that absorption is strong, the index is uncertain too, even at long wavelengths. In a magnet one shift for all transitions is crude, and those within an ion's own shell, which colour many such crystals, are missing. If p, d or f levels of Os form a band edge, spin–orbit coupling mixes them, which can brighten a weak or forbidden transition, though not one that parity forbids, and can shrink the spread between polarisations. The 4f electrons of Pm are held in the core, so every transition from or to them is missing, and the real crystal can absorb light below these onsets.", "The remaining notes are on the crystal's structure and ground state.", "The ground state's band edges weren't searched for again with spin–orbit coupling, so its gap with that may be too wide.", "Without a U, the gap in r²SCAN of a compound with moments on an open d shell can be several times too narrow."]}, "run_times": {"this_property": ["Our DFT code, HSE06 single point (40 atoms, 16 k-points, spin-polarised): 7.7 min on 32 vCPUs (Intel Xeon).", "Our DFT code, r²SCAN single point with independent-particle optics (40 atoms, 96 k-points, 322 bands, k·p interpolation between the k-points, spin-polarised): 6.7 min on 16 vCPUs (Intel Xeon).", "Our DFT code, r²SCAN single point with independent-particle optics (40 atoms, 96 k-points, 1 k-point for the optics, 110 empty bands, spin-polarised): 3.2 min on 16 vCPUs (Intel Xeon).", "Together these used 6.7 vCPU-hours."]}}